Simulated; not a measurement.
{"formula": "MgAg4Au5", "space_group": "P4/mmm", "property": "Mössbauer parameters", "of": {"nucleus": "197Au"}, "method": {"name": "r²SCAN", "program": "dft", "known_error": "Those of linear gold(I) were 11 to 38% too small, and those of square-planar gold(III) up to 1.9 mm/s off, most of all where the measured one is near zero."}, "notes": ["Spin–orbit coupling is left out, which can move the gradients at and beside Au. In our tests it moved some heavy elements' by next to nothing, and Bi's in Bi₂Se₃ by over half.", "The line was fitted to shifts from −1.47 to +2.45 mm/s, so one outside that range may be further off."], "caution": "Some of these results are doubtful; see the notes after them.", "structure": {"cell": {"a": 3.468, "c": 14.594}, "sites": [["Mg", "1a", 0, 0, 0], ["Ag", "2g", 0, 0, 0.2007], ["Ag", "2g", 0, 0, 0.4002], ["Au", "1d", 0.5, 0.5, 0.5], ["Au", "2h", 0.5, 0.5, 0.0979], ["Au", "2h", 0.5, 0.5, 0.2997]], "relaxed_in": "r²SCAN", "starting_structure": "a calculated one from the Alexandria database"}, "values": {"sites": {"Au1": {"isomer_shift_mm_per_s": null, "quadrupole_splitting_mm_per_s": -0.83, "Vzz_1e21_V_per_m2": -7.86, "asymmetry": 0, "Vzz_axis": "along c (towards a neighbouring Au)"}, "Au2": {"isomer_shift_mm_per_s": null, "quadrupole_splitting_mm_per_s": -1.76, "Vzz_1e21_V_per_m2": -16.6, "asymmetry": 0, "Vzz_axis": "along c (towards a neighbouring Au)"}, "Au3": {"isomer_shift_mm_per_s": null, "quadrupole_splitting_mm_per_s": -0.77, "Vzz_1e21_V_per_m2": -7.27, "asymmetry": 0, "Vzz_axis": "along c (towards a neighbouring Au)"}}}, "ground_state": {"method": "r²SCAN", "program": "dft", "energy_above_hull_meV_per_atom": 35, "magnetic_order": "none"}, "notes_on_the_results": {"notes": ["The parameters are for atoms at rest. Velocities are for the γ ray of 77.3 keV. The splitting has the sign of eQVzz, for the ground level's tabulated quadrupole moment Q of +547 mb (Stone, IAEA, INDC(NDS)-0833, 2021). A site's number counts its element's sites in the structure's order.", "At Au1 the isomer shift comes out as +0.83 mm/s.", "At Au1, a coarser mesh of k-points changes the quadrupole splitting by 0.12 mm/s.", "At Au2 the isomer shift comes out as +2.79 mm/s.", "At Au2, a coarser mesh of k-points changes the quadrupole splitting by 0.12 mm/s.", "At Au3 the isomer shift comes out as +1.02 mm/s.", "At Au3, a coarser mesh of k-points changes the quadrupole splitting by 0.10 mm/s.", "By Löwdin's projections in the DFT code, Au1's d orbitals hold 9.81 electrons, and dxy + dx²−y² − (dxz + dyz)/2 − dz² is +0.02, with z along the axis of Vzz; Au2's d orbitals hold 9.81 electrons, and dxy + dx²−y² − (dxz + dyz)/2 − dz² is +0.02, with z along the axis of Vzz; Au3's d orbitals hold 9.81 electrons, and dxy + dx²−y² − (dxz + dyz)/2 − dz² is +0.02, with z along the axis of Vzz. These counts move charge from anions to cations, so they compare only between sites with like neighbours, and to about 0.03 electron. A positive imbalance makes Vzz more positive, but uneven p orbitals, which aren't counted, often outweigh it.", "The isomer shift is against a source in Pt, from the density at the nucleus by a straight line that is fitted to the measured shifts of 12 sites. It misses those by nearly a fifth of their range, so the shift isn't given as a value."]}, "run_times": {"this_property": ["r²SCAN single point with electric field gradients (10 atoms, 2,312 k-points): 1.7 min on 4 vCPUs (Intel Xeon).", "r²SCAN single point with electric field gradients on a coarser k-mesh as a check (10 atoms, 972 k-points): 88 s on 4 vCPUs (Intel Xeon).", "r²SCAN single point (10 atoms, 484 k-points): 33 s on 4 vCPUs (Intel Xeon).", "Together these used 15 vCPU-minutes."]}}